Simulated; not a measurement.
{"formula": "Ca5Pb9MnSi9O33", "space_group": "P-6", "property": "effective masses", "method": {"name": "r²SCAN+U without spin–orbit coupling or phonons, as the bare bands' conductivity masses, averaged over each edge's carriers at 300 K", "program": "The DFT code and BoltzTraP2 26.3.1"}, "notes": ["A carrier's mass is the harmonic mean over directions.", "The distance to the next band is the least at one k-point, among the states within 0.1 eV of the edge.", "A density-of-states mass is that of one band with both spins which would hold as many carriers.", "Spin–orbit coupling on its heavy atoms can change the masses markedly.", "The moments are held in their order, which a real crystal may have lost at 300 K. Another order, even of nearly the same energy, can halve or double a heavy mass.", "Values are capped at 50 mₑ. A heavier mass is only rough, and the interpolation's noise can make it far too light.", "These masses can depend strongly on the U, and with the same U two codes differed by a quarter in one of our tests. Real carriers in such a crystal may hop as small polarons, which are left out.", "The remaining notes are on the crystal's structure and ground state.", "In our tests on oxides of divalent Mn or Ni, the gap in r²SCAN with a U was mostly too narrow, by up to 1.8 eV.", "With spin–orbit coupling a gap in r²SCAN+U is usually too narrow, so it needn't be nearer the real one than the gap without.", "r²SCAN+U can choose the wrong magnetic order, or give one to a crystal that really has none."], "caution": "Some of these results are doubtful; see the notes after them.", "structure": {"cell": {"a": 9.834, "c": 10.154}, "sites": [["Ca", "1a", 0, 0, 0], ["Ca", "2g", 0, 0, 0.3387], ["Ca", "2h", "1/3", "2/3", 0.3217], ["Pb", "3k", 0.4159, 0.07, 0.5], ["Pb", "6l", 0.3984, 0.3324, 0.1768], ["Mn", "1c", "1/3", "2/3", 0], ["Si", "3k", 0.0771, 0.7191, 0.5], ["Si", "6l", 0.0505, 0.3115, 0.1487], ["O", "3j", 0.2921, 0.0352, 0], ["O", "3k", 0.0092, 0.8361, 0.5], ["O", "3k", 0.1914, 0.4609, 0.5], ["O", "6l", 0.02, 0.5974, 0.3746], ["O", "6l", 0.0699, 0.87, 0.1687], ["O", "6l", 0.1805, 0.4932, 0.151], ["O", "6l", 0.3511, 0.0912, 0.2545]], "relaxed_in": "r²SCAN+U (U = 1.7 eV on Mn)", "starting_structure": "a calculated one from the Materials Project"}, "values": {"electron_mass_mₑ": 18, "electron_masses_by_direction_mₑ": {"in the ab plane": 18, "along c": 17}, "electron_density_of_states_mass_mₑ": 9.8, "effective_density_of_conduction_states_at_300_K_per_cm3": 7.7e+20, "conduction_bottom_at": "K", "distance_to_the_next_conduction_band_of_its_spin_eV": 0.26, "distance_to_the_conduction_bottom_of_the_other_spin_eV": 0.01, "hole_mass_mₑ": 45, "hole_masses_by_direction_mₑ": {"in the ab plane": 35, "along c": "over 50"}, "hole_density_of_states_mass_mₑ": 10, "effective_density_of_valence_states_at_300_K_per_cm3": 8.2e+20, "valence_top_at": "Γ", "distance_to_the_next_valence_band_of_its_spin_eV": 0.0, "distance_to_the_valence_top_of_the_other_spin_eV": 0.84}, "ground_state": {"method": "r²SCAN+U", "program": "dft", "energy_above_hull_meV_per_atom": 0, "magnetic_order": "ferromagnetic", "kind_of_order_is_decided_in_this_method": false}, "notes_on_the_results": {"notes": ["Holes, whose edge lies at Γ: 34.6 mₑ in the ab plane and 110 along c, with a harmonic mean of 44.7. Their density-of-states mass, that of one band with both spins which would hold as many carriers as all their valleys do, is 10.2 mₑ. Two bands of one spin meet at the edge, to within 5 meV. The other spin's edge lies about 0.84 eV lower.", "HSE06 puts the conduction bottom at M, so the electrons' masses may differ from these.", "The remaining notes are on the crystal's structure and ground state.", "The magnetic order is undecided, since the lowest states are too close to rank with confidence. The spins lie 9.8 Å or more apart and hardly couple, so they would be paramagnetic at all but the lowest temperatures.", "The ground state's band edges weren't searched for again with spin–orbit coupling, so its gap with that may be too wide."], "on_the_method": {"known_error": "We have no test on magnets or on bands as narrow as its electrons' and holes', whose masses depend strongly on the functional and the U, and whose real carriers often hop as small polarons."}}, "run_times": {"this_property": ["r²SCAN+U single point with band energies, 6 runs (57 atoms, 4×4×4 k-mesh, spin-polarised): from 73 s (bands at 15 k-points) to 8.4 min (bands at 160 k-points) on 16 vCPUs (AMD EPYC), summing to 35 min.", "BoltzTraP2, band interpolation and Boltzmann transport (57 atoms, 6 bands, 54 irreducible k-points): 2 s on 4 vCPUs (AMD EPYC).", "Together these used 9.3 vCPU-hours."]}}